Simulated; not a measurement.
{"formula": "MgNi3F8", "space_group": "R-3m", "property": "band gap", "method": {"name": "HSE06, without phonons or spin–orbit coupling", "program": "dft", "known_error": "In our tests on 44 magnetic insulators of 3d metals, HSE06 missed the measured gap, mostly an edge of absorption, by 0.7 eV on average, and was usually too wide."}, "notes": ["The least direct gap is taken within one spin.", "HSE06's band edges were sought on its k-mesh, at points where the ground state's bands lie at or near their edges, and where its own levels pointed to a narrower gap. So a place that symmetry doesn't fix is usually taken from those bands, and is only rough.", "Excitations within a partly filled d shell can absorb light far below this gap.", "Coordinates of k are in the reciprocal axes of the conventional cell.", "The remaining notes are on the crystal's structure and ground state.", "r²SCAN+U+rVV10 can choose the wrong magnetic order, or give one to a crystal that really has none."], "caution": "The crystal's structure or ground state is in some doubt; see the notes after the results.", "values": {"band_gap_eV": 6.07, "gap_type": "indirect", "valence_top_at": "Γ", "conduction_bottom_at": "zone-boundary point k = (0, 0.5, 1)", "least_direct_gap_eV": 6.21, "least_direct_gap_at": "near k = (0, 0.4, 0.8)", "sizes_of_the_largest_moments_within_atomic_spheres_μB": {"Ni": 1.76}}, "structure": {"cell": {"a": 6.156, "c": 12.263}, "sites": [["Mg", "3a", 0, 0, 0], ["Ni", "9e", 0.5, 0, 0], ["F", "6c", 0, 0, 0.2547], ["F", "18h", 0.1657, 0.8343, 0.0769]], "relaxed_in": "r²SCAN+U+rVV10 (U = 2.4 eV on Ni)", "starting_structure": "a calculated one from the Alexandria database"}, "ground_state": {"method": "r²SCAN+U+rVV10", "program": "dft", "energy_above_hull_meV_per_atom": 106, "band_gap_eV": 4.99, "magnetic_order": "ferromagnetic", "kind_of_order_is_decided_in_this_method": false}, "notes_on_the_results": {"notes": ["Both edges belong to the minority spin.", "The remaining notes are on the crystal's structure and ground state.", "The magnetic order is undecided, since the lowest states are too close to rank with confidence.", "The gap depends on the order: in r²SCAN+U+rVV10 and on the same k-points, another state, with opposed spins and no net moment, has a gap that is 0.16 eV wider."]}, "run_times": {"this_property": ["HSE06 single point with band energies (12 atoms, 50 k-points, bands at 4 k-points, spin-polarised): 29 s on 16 vCPUs (AMD EPYC)."]}}